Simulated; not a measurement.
{"formula": "SrRh6GeSb3", "space_group": "P-6m2", "property": "electric field gradients and quadrupole couplings", "method": {"name": "r²SCAN", "program": "dft", "known_error": "In our tests on 74 crystals, 83 quadrupole couplings of various elements lay typically 10% from the measured ones, and within 25% four times in five, though small ones can be far off."}, "notes": ["The gradients are for atoms at rest. Vzz is the tensor's principal value of largest size. A coupling is the size of eQVzz/h, for the isotope's tabulated quadrupole moment Q (Stone, IAEA, INDC(NDS)-0833, 2021). A site's number counts its element's sites in the structure's order.", "Spin–orbit coupling is left out, which can move the gradients at and beside Sb. In our tests it moved some heavy elements' by next to nothing, and Bi's in Bi₂Se₃ by over half."], "caution": "Some of these results are doubtful; see the notes after them.", "structure": {"cell": {"a": 7.509, "c": 3.982}, "sites": [["Sr", "1a", 0, 0, 0], ["Rh", "3j", 0.5294, 0.4706, 0], ["Rh", "3k", 0.2088, 0.7912, 0.5], ["Ge", "1c", "1/3", "2/3", 0], ["Sb", "3k", 0.8085, 0.1915, 0.5]], "relaxed_in": "r²SCAN", "starting_structure": "a calculated one from the Open Quantum Materials Database"}, "values": {"sites": {"Sr": {"Vzz_1e21_V_per_m2": -1.84, "asymmetry": 0.0, "isotope": "87Sr", "quadrupole_coupling_size_MHz": 13.6, "highest_NQR_line_MHz": 2.27}, "Rh1": {"Vzz_1e21_V_per_m2": -1.86, "asymmetry": 0.5}, "Rh2": {"Vzz_1e21_V_per_m2": -1.85, "asymmetry": 0.51}, "Ge": {"Vzz_1e21_V_per_m2": -1.24, "asymmetry": 0.0, "isotope": "73Ge", "quadrupole_coupling_size_MHz": 5.88, "highest_NQR_line_MHz": 0.979}, "Sb": {"Vzz_1e21_V_per_m2": 11.4, "asymmetry": 0.74, "Vzz_axis": "at right angles to c", "isotope": "121Sb", "quadrupole_coupling_size_MHz": 150, "highest_NQR_line_MHz": 41.5}}}, "ground_state": {"method": "r²SCAN", "program": "dft", "energy_above_hull_meV_per_atom": 1, "magnetic_order": "none"}, "notes_on_the_results": {"notes": ["By Löwdin's projections, Sb's p orbital along the axis of Vzz holds 1.03 electrons, and the two across it 1.13 each on average. These counts move charge from anions to cations, so they compare only between sites with like neighbours, and to about 0.03 electron. In our tests an imbalance of under 0.2 electron followed the gradient poorly.", "At Sr, Rh1, Rh2 and Ge, a coarser mesh of k-points may change the gradient by up to a quarter, or by 0.04 × 10²¹ V/m² where it is small."]}, "run_times": {"this_property": ["r²SCAN single point with electric field gradients (11 atoms, 1,296 k-points): 23 s on 16 vCPUs (AMD EPYC).", "r²SCAN single point with electric field gradients (11 atoms, 637 k-points): 37 s on 4 vCPUs (AMD EPYC).", "r²SCAN single point (11 atoms, 637 k-points): 47 s on 4 vCPUs (AMD EPYC).", "Together these used 12 vCPU-minutes."]}}